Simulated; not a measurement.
{"formula": "Er2NiAs2", "space_group": "P6_3/mmc", "property": "optical response and colour of a metal", "method": {"name": "r²SCAN", "program": "our DFT code", "known_error": "In our tests on 21 metals, its reflectance near 633 nm missed the measured one by 4 percentage points in the median, but by 19 to 28 in copper, TiN and AuAl₂, and in an earlier test by 38 in VN."}, "notes": ["The spectrum is that of independent particles, without local fields or spin–orbit coupling. The free electrons' damping isn't calculated, but taken as 0.1 eV. The transitions between bands are smeared by 0.1 eV, and their lifetimes, which would smooth peaks and dips, are left out.", "A reflectance is a flat surface's at normal incidence, and the colour is that of its mirror reflection in daylight. They and ε are means over polarisations. The film is free-standing and has that mean ε, and the sunlight is AM1.5G. The sphere is far smaller than the wavelength, and a value for a range is a mean over photon energy.", "The 4f electrons of Er are held in the core, so every transition from or to them is missing.", "The lowest plasmon is taken as the first energy at which ε₁ rises through zero with an ε₂ under 2, or under 5 if that zero is sharp. The strongest peak of energy loss can lie far higher.", "The remaining notes are on the crystal's structure and ground state.", "Er is calculated as trivalent, with its 4f electrons held in the core, so their moment and levels are left out. Its PAW file is pslibrary's, regenerated with an added f projector that was set by agreement with VASP."], "values": {"unscreened_plasma_energy_of_free_electrons_eV": 2.14, "least_unscreened_plasma_energy_over_polarisations_eV": 1.7, "polarisation_of_plasmon_and_onset": "across c", "lowest_plasmon_eV": 0.56, "interband_onset_eV": null, "width_of_clear_window_above_plasmon_eV": 0.0, "reflectance_percent": {"450 nm": 39, "550 nm": 41, "633 nm": 40, "650 nm": 39}, "permittivity_at_633_nm": {"ε1": 7.8, "ε2": 8.6}, "interband_ε2": {"0.5 eV": 1.5, "0.75 eV": 7.3, "1 eV": 15, "1.25 eV": 22, "1.5 eV": 18, "2 eV": 8.7, "3 eV": 10, "5 eV": 9.1}, "colour_CIELAB": {"L*": 70, "a*": -2, "b*": 2, "C*": 3}, "sunlight_absorbed_by_an_opaque_piece_percent": 57, "daylight_through_a_10_nm_film_percent": 35, "width_of_hyperbolic_range_eV": 0.14, "absorption_of_a_small_sphere_in_water_um2_per_um3": {"400 to 700 nm": 13, "700 to 1350 nm": 5.2}, "mean_interband_ε2_from_800_to_2500_nm": 14}, "structure": {"cell": {"a": 4.049, "c": 14.034}, "sites": [["Er", "4f", "1/3", "2/3", 0.6175], ["Ni", "2b", 0, 0, 0.25], ["As", "2a", 0, 0, 0], ["As", "2c", "1/3", "2/3", 0.25]], "relaxed_in": "r²SCAN", "starting_structure": "a calculated one from the Materials Project"}, "ground_state": {"method": "r²SCAN", "program": "our DFT code", "energy_above_hull_meV_per_atom": 27, "magnetic_order_without_4f_moments": "none"}, "notes_on_the_results": {"notes": ["The free electrons' plasma energy is 2.14 eV (2.3 across c and 1.7 along c). The plasmon is given for light polarised across c, where the crystal conducts best. With the transitions between bands, the lowest plasmon lies at 0.56 eV, where that polarisation's ε₁ rises through zero and ε₂, with the free electrons' part, is 4.1. With such a loss a zero counts only if its width is under a fifth of its energy, and this one's width is 0.08 eV, which depends on the assumed damping. By axis, the lowest plasmons are: 0.56 eV across c and none under 8 eV (a zero at 0.33 eV is too damped) along c.", "Up to 8 eV, the mean ε₂ of the transitions between bands has local peaks of 25 at 1.3 eV, 13 at 2.4 eV and 11 at 5.4 eV. For light polarised across c, the ε₂ of the transitions between bands is already over 1 at 0.3 eV, the lowest energy that is looked at, so no onset is given. It is over 1 at the plasmon, so no clear window, in which it would stay under 1, opens there.", "At 633 nm, by axis, ε is 13 + 6.9i across c and −1.7 + 12i along c. Depending on the polarisation, it reflects 35% across c and 48% along c, a contrast of 13 points.", "Between 0.5 and 5 eV, a small sphere of it in water absorbs with its most prominent peak at 0.54 eV, where its cross-section for each volume is 8.2 μm² per μm³ and ε is −2.8 + 4.6i for the polarisation that absorbs most. By 5 eV that cross-section has risen further, to 35. The sphere's plasmon needs ε₁ near −3.5 and a small ε₂.", "From 0.38 eV to 0.52 eV the crystal is hyperbolic: ε₁ is negative for one polarisation and positive for another, and in both larger in size than ε₂. The loss matters least at 0.44 eV, where ε is −17 + 11i across c and 13 + 3.8i along c. Its lower end is set by the positive ε₁, and just beyond it ε is 5.9 + 6.5i along c. Its upper end is set by the negative ε₁, and just beyond it ε is −4.0 + 4.9i across c."]}, "run_times": {"this_property": ["Our DFT code, r²SCAN single point with independent-particle optics (10 atoms, 363 k-points, 88 empty bands): 17 min on 4 vCPUs (AMD EPYC)."]}}